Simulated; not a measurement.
{"formula": "La2PtSi2", "space_group": "C2/m", "property": "Bader charges", "method": {"name": "r²SCAN, with Bader's analysis of the density", "program": "our DFT code", "known_error": "In our tests on over 100 crystals, our DFT code's and VASP's mean charges of an element differed by 0.01 e in the median, and by about 0.3 e at most, in perchlorates, where our DFT code's match a calculation with all the electrons."}, "notes": ["Sites are numbered by element in the order of the structure's list, and are given only where an element's atoms differ by 0.05 e or more.", "A Bader charge is not an oxidation state: in a salt it's usually smaller, and in an alloy it also counts how the atoms share the space.", "Our own script averages the atoms' charges, and gives any maximum of the density on a bond between two like atoms of a non-metal or metalloid to those atoms.", "Electrons between the atoms, as in an electride, count as an atom's unless the density has a maximum there.", "The values leave out spin–orbit coupling."], "caution": "The crystal's structure or ground state is in some doubt; see the notes after the results.", "values": {"mean_charges_e": {"La": 1.39, "Pt": -1.77, "Si": -0.51}, "charges_of_unlike_sites_e": {"La1": 1.45, "La2": 1.34, "Si1": 0.0, "Si2": -1.01}, "mean_basin_volumes_Å3": {"La": 23.5, "Pt": 25.7, "Si": 21.9}}, "structure": {"cell": {"a": 11.386, "b": 4.357, "c": 10.579, "beta": 117.52}, "sites": [["La", "4i", 0.0041, 0, 0.337], ["La", "4i", 0.1923, 0, 0.1053], ["Pt", "4i", 0.2824, 0, 0.6634], ["Si", "4i", 0.3164, 0, 0.4403], ["Si", "4i", 0.4973, 0, 0.1153]], "relaxed_in": "r²SCAN", "starting_structure": "a calculated one from the Alexandria database"}, "ground_state": {"method": "r²SCAN", "program": "our DFT code", "energy_above_hull_meV_per_atom": 70, "magnetic_order": "ferromagnetic", "kind_of_order_is_decided_in_this_method": false}, "notes_on_the_results": {"notes": ["The remaining notes are on the crystal's structure and ground state.", "Another structure of this formula, one from Alexandria in space group C2/m too but with its atoms arranged differently, lies 54 meV per atom below the crystal.", "The magnetic order is undecided, since the lowest states are too close to rank with confidence. DFT often gives a metal weak moments that the real one lacks, so this one's may not be real."]}, "run_times": {"this_property": ["Our DFT code, r²SCAN single point with Bader charges (10 atoms, 480 k-points, spin-polarised): 76 s on 16 vCPUs (AMD EPYC)."]}}